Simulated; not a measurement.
{"formula": "BiAlGeO5", "space_group": "Pbam", "property": "band gap under pressure", "method": {"name": "r²SCAN, from cells of slightly less and more volume with the shape and atoms relaxed, at 0 K", "program": "dft", "known_error": "In our tests of r²SCAN on nine mostly stiff crystals without moments, the gap's dE/d ln V was on average 1.0 eV from the measured one and its dE/dP 7 meV per GPa, though a soft crystal's error per GPa can be many times that."}, "notes": ["The slopes leave out spin–orbit coupling, which can change them.", "The remaining notes are on the crystal's structure and ground state.", "With spin–orbit coupling a gap in r²SCAN is usually too narrow, so it needn't be nearer the real one than the gap without."], "structure": {"cell": {"a": 7.456, "b": 8.382, "c": 5.747}, "sites": [["Bi", "4g", 0.1598, 0.3296, 0], ["Al", "4e", 0, 0, 0.2556], ["Ge", "4h", 0.121, 0.6425, 0.5], ["O", "4f", 0, 0.5, 0.2965], ["O", "4g", 0.1542, 0.0502, 0], ["O", "4h", 0.1527, 0.0744, 0.5], ["O", "8i", 0.1123, 0.7922, 0.2651]], "relaxed_in": "r²SCAN", "starting_structure": "a guess, made by putting other elements into another crystal's structure, and relaxing or resizing it with learned potentials"}, "values": {"gap_slope_with_pressure_meV_per_GPa": -9.0, "gap_slope_with_log_volume_eV": 1.58, "least_direct_gap_slope_with_log_volume_eV": 1.58, "hydrostatic_bulk_modulus_GPa": 175}, "ground_state": {"method": "r²SCAN", "program": "dft", "energy_above_hull_meV_per_atom": 13, "band_gap_eV": 2.62, "band_gap_with_spin_orbit_eV": 2.34, "magnetic_order": "none"}, "notes_on_the_results": {"notes": ["With 2% less and more volume (steps of 0.02 in ln V), and the shape and atoms relaxed, the pressure changes by +3.67 and −3.33 GPa, which is a bulk modulus of 175 GPa. Each 1% of volume changes a by 0.47%, b by 0.23% and c by 0.29%.", "The r²SCAN gap changes by −33 meV when squeezed and by +30 meV when stretched, so dE/d ln V is 1.58 eV and dE/dP is −9.0 meV per GPa.", "The gap stays direct, so the least direct gap has nearly the same slope.", "The remaining notes are on the crystal's structure and ground state.", "Without spin–orbit coupling, a wide gap in r²SCAN of an oxide of Bi is typically within about 10% of the measured edge of absorption."]}, "run_times": {"this_property": ["r²SCAN relaxation in a fixed cell, 6 runs (32 atoms, 120 k-points): from 12 s (2 steps) to 38 s (5 steps) on 16 vCPUs (AMD EPYC), summing to 2.8 min.", "r²SCAN single point with band energies, 3 runs (32 atoms, 24 k-points): from 12 s (bands at 47 k-points) to 12 s (bands at 29 k-points) on 16 vCPUs (AMD EPYC), summing to 36 s.", "Together these used 55 vCPU-minutes."]}}